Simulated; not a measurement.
{"formula": "FeCr2SeS3", "space_group": "Cm", "property": "magnetic ground state among collinear orders", "method": {"name": "r²SCAN", "program": "dft", "known_error": "On insulators without a U in our tests, it told rightly whether a magnet has a net moment or is an antiferromagnet in 124 of 135, missed measured ordered moments by 0.4 μB on average, and gave an order to 9 of 22 that really have none. Its competing phases and elements may have used one too. Put on one zero, their energies agreed within 0.13 meV per atom in nine of ten, but about one magnetic run in fifty ended in another state."}, "notes": ["The moments are spins alone, and a site's is that within a sphere whose radius is about 0.4 of its atom's shortest bond.", "A label such as Cr1 counts that element's sites, in the structure's order.", "r²SCAN's large moments can open a gap in a chalcogenide or pnictide of Fe, Co or Ni that is really a metal, as FeSe is, though a real gap may also be over twice as wide."], "caution": "Some of these results are doubtful; see the notes after them.", "values": {"magnetic_order": "ferrimagnetic", "kind_of_order_is_decided_in_this_method": false, "net_moment_μB_per_formula_unit": 2.0, "magnetisation_T": 0.19, "site_moments_μB": {"Fe": -3.34, "Cr1": 2.68, "Cr2": 2.69, "Se": -0.13, "S1": -0.11, "S2": -0.12, "S3": -0.12}, "list_of_orders": [{"order": "the ground state's order (spins opposed in all of the Cr1–Fe pairs at 2.90 Å, all of the Cr2–Fe pairs at 3.11 Å, none of the Cr1–Cr2 pairs at 3.38 Å, none at 3.69 Å, all of the Cr1–Fe pairs at 4.35 Å, all of the Cr2–Fe pairs at 4.35 Å and all of the Cr1–Fe pairs at 4.56 Å)", "energy_meV_per_magnetic_atom": -60}, {"order": "spins opposed in all of the Cr1–Fe pairs at 2.90 Å, all of the Cr2–Fe pairs at 3.11 Å, none of the Cr1–Cr2 pairs at 3.38 Å, all at 3.69 Å, all of the Cr1–Fe pairs at 4.35 Å, all of the Cr2–Fe pairs at 4.35 Å and all of the Cr1–Fe pairs at 4.56 Å", "energy_meV_per_magnetic_atom": -40}, {"order": "spins opposed in all of the Cr1–Fe pairs at 2.90 Å, none of the Cr2–Fe pairs at 3.11 Å, all of the Cr1–Cr2 pairs at 3.38 Å, all at 3.69 Å, all of the Cr1–Fe pairs at 4.35 Å, none of the Cr2–Fe pairs at 4.35 Å and all of the Cr1–Fe pairs at 4.56 Å", "energy_meV_per_magnetic_atom": -29}, {"order": "parallel spins", "energy_meV_per_magnetic_atom": 0}]}, "structure": {"cell": {"a": 13.219, "b": 3.511, "c": 6.106, "beta": 119.39}, "sites": [["Fe", "2a", 0, 0, 0], ["Cr", "2a", 0.2519, 0, 0.2832], ["Cr", "2a", 0.7305, 0, 0.7312], ["Se", "2a", 0.365, 0, 0.0497], ["S", "2a", 0.1245, 0, 0.4559], ["S", "2a", 0.6291, 0, 0.9757], ["S", "2a", 0.8585, 0, 0.5576]], "relaxed_in": "r²SCAN", "starting_structure": "a calculated one from the Alexandria database"}, "ground_state": {"method": "r²SCAN", "program": "dft", "energy_above_hull_meV_per_atom": 33}, "notes_on_the_results": {"notes": ["By their coarse meshes of k-points, the list's energies can be several meV off.", "Another structure of this formula, one from the Materials Project in space group Imm2, lies 31 meV per atom below the crystal.", "The magnetic order is undecided, since the lowest states are too close to rank with confidence. One of them has opposed spins and no net moment, and the values are for another. Spins are opposed in all of the Cr1–Fe pairs at 2.90 Å and in all of the Cr2–Fe pairs at 3.11 Å.", "This is the lowest state found from 42 collinear starts. The list's distances and energies, per Fe or Cr atom, are from rougher runs with fewer k-points, on one structure close to the final one. With the two compared states relaxed and with the full k-points, this state lies 58 meV per Fe or Cr atom below parallel spins. The gap depends on the order: in r²SCAN and on the same k-points, another state, with opposed spins and no net moment, has a gap of 0.50 eV. The list leaves out further states, from −22 up."]}}